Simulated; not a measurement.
{"formula": "Cs2HgMoCl6", "space_group": "R-3m", "property": "orbital make-up of the electronic states", "method": {"name": "r²SCAN+U+rVV10 (U = 2.7 eV on Mo), with Löwdin's projections of the states", "program": "our DFT code", "known_error": "In our tests on eleven compounds of Cr to Ni, VASP's U, which acts on other orbitals than our DFT code's, gave the d states 1 to 9 points more of the valence edge, in one made the lowest empty state another band's, and moved the d states' centre up by up to 0.4 eV and the anion's p down by up to 0.6 in the five where those were compared, while another choice of orbitals often changes a share by 10 to 60% of itself."}, "notes": ["Our DFT code projects the states on free atoms' orbitals, made orthogonal by Löwdin's method, and our own script averages over energy, so counts and shares are approximate.", "A shell's centre is the mean energy of the middle 80% of its filled states, over all its element's atoms, and its marks are the means around their 10% and 90% points. Its count includes its share of the bonds, so a formally empty shell has one too.", "Energies are from the valence-band top, and states are counted down to −17 eV. A shell may have gaps between its marks, so its centre is a mean and needn't be a level. Weight in a distant band can pull a mark far out, and the centre too.", "The U lowers the filled states of the shell that it acts on and raises the empty ones, so these figures depend on its size.", "The shares of the highest filled and the lowest empty state are means over any states that are degenerate with them. Those within 0.3 eV can differ, since a flatter band nearby can outweigh that state.", "The empty d shell of Cs isn't projected on, so the other atoms' shares take in part of that weight.", "These states are calculated without spin–orbit coupling, which would split Cs 5p and Hg 5d.", "The remaining notes are on the crystal's structure and ground state.", "r²SCAN+U+rVV10 can choose the wrong magnetic order, or give one to a crystal that really has none."], "caution": "Some of these results are doubtful; see the notes after them.", "structure": {"cell": {"a": 7.355, "c": 39.438}, "sites": [["Cs", "6c", 0, 0, 0.1244], ["Cs", "6c", 0, 0, 0.2952], ["Hg", "6c", 0, 0, 0.4132], ["Mo", "3a", 0, 0, 0], ["Mo", "3b", 0, 0, 0.5], ["Cl", "18h", 0.1574, 0.8426, 0.0368], ["Cl", "18h", 0.1625, 0.8375, 0.4649]], "relaxed_in": "r²SCAN+U+rVV10 (U = 2.7 eV on Mo)", "starting_structure": "a calculated one from the Alexandria database"}, "values": {"filled_shells": {"Cs 5p": {"electrons_per_atom": 6.0, "centre_eV": -8.57, "lower_mark_eV": -8.7, "upper_mark_eV": -8.4}, "Hg 5d": {"electrons_per_atom": 10.0, "centre_eV": -6.64, "lower_mark_eV": -7.0, "upper_mark_eV": -5.2}, "Mo 4d": {"electrons_per_atom": 4.5, "centre_eV": -4.1, "lower_mark_eV": null, "upper_mark_eV": -1.8}, "Cl 3p": {"electrons_per_atom": 5.6, "centre_eV": -3.85, "lower_mark_eV": -5.6, "upper_mark_eV": -2.7}}, "shares_within_0.3_eV_of_the_valence_band_top_percent": {"Cl 3p": 33, "Mo 4d": 4, "the rest": 63}, "shares_within_0.3_eV_of_the_conduction_band_bottom_percent": {"Cl 3p": 24, "Mo 4d": 9, "the rest": 67}, "shares_of_the_highest_filled_state_percent": {"Cl 3p": 36, "the rest": 64}, "shares_of_the_lowest_empty_state_percent": {"Cl 3p": 23, "the rest": 77}}, "ground_state": {"method": "r²SCAN+U+rVV10", "program": "our DFT code", "energy_above_hull_meV_per_atom": 105, "magnetic_order": "antiferromagnetic", "kind_of_order_is_decided_in_this_method": false}, "notes_on_the_results": {"notes": ["Part of Mo 4d lies far down, among the s bands, which pull its lower mark down to −8.0 eV, so that isn't given as a value.", "The highest energy at which Cs 5p holds most of the states is −8.42 eV, and the next band begins 1.25 eV above that.", "The rest of the states lies in shells that aren't named, such as most elements' outer s, or in no orbital, as between the atoms. At the valence-band top and conduction-band bottom it is so large that the named shells are a poor description. Most metals' empty p shells aren't projected on, so their neighbours' counts and shares take in part of that weight.", "The remaining notes are on the crystal's structure and ground state.", "The crystal's relaxation moved far from the starting structure.", "The crystal's strongest bonds, judged by their lengths, formed layers before its relaxation, and now form a three-dimensional network.", "In its magnetic order, a distortion shifts atoms by up to 0.03 Å, which is averaged out in the structure that is given.", "The electrons with a U may settle in several states, and this is the lowest that a search found in this cell.", "The ground state's band edges weren't searched for again with spin–orbit coupling, so its gap with that may be too wide.", "The gap in r²SCAN+U+rVV10 may be too narrow, but a U on Mo or W can also open a gap in a crystal that is really a metal."]}, "run_times": {"this_property": ["Our DFT code, r²SCAN+U+rVV10 single point with density of states (40 atoms, 5×5×5 k-mesh, 9×9×9 k-mesh for the density of states, spin-polarised): 41 min on 16 vCPUs (Intel Xeon)."]}}